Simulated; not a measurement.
{"formula": "Sr2YSbO6", "space_group": "R-3", "property": "surface energy and band edges", "of": {"face": "(1 0 -1 4)", "termination": "O, with O at 0.13 Å and Sr2YSbO2 at 1.32 Å beneath it as cut"}, "method": {"name": "r²SCAN on a slab, with HSE06 for the band edges that are marked so", "program": "dft", "known_error": "In our tests on ten faces, ionisation energies were on average 0.4 eV off in HSE06 and 0.8 in r²SCAN, and up to 1.1 and 1.7 too low (MgO), and seven faces' affinities 0.3 and 0.4 eV off on average, and up to 0.9 and 1.2; the surface energy is untested."}, "notes": ["The band edges are the crystal's own, and leave out the face's states in the gap.", "The cut breaks 16.5 Sr–O (2.85 to 3.02 Å), 4.1 Sb–O (1.99 Å) and 4.1 Y–O (2.22 Å) bonds per nm², for the two new faces together.", "The slab is bare and stoichiometric. A learned potential (PET-OMat) chose its cut and starting positions, from which r²SCAN relaxed it, with its middle held. A reconstruction may have been missed.", "The values leave out spin–orbit coupling.", "The remaining notes are on the crystal's structure and ground state.", "The gap in r²SCAN is typically 20 to 30% too narrow, by our tests."], "caution": "The crystal's structure or ground state is in some doubt; see the notes after the results.", "values": {"surface_energy_J_per_m2": 1.31, "ionisation_energy_eV": 6.53, "electron_affinity_eV": 1.76, "ionisation_energy_hse06_eV": 7.25, "electron_affinity_hse06_eV": 1.53, "gap_at_face_eV": 2.95, "filled_surface_states_above_valence_top_eV": 0.63, "empty_surface_states_below_conduction_bottom_eV": 1.18, "tensile_surface_stress_averaged_over_directions_N_per_m": 0.7, "outer_atoms_move_out_from_slab_middle_A": {"O": -0.34}}, "structure": {"cell": {"a": 5.874, "c": 14.157}, "sites": [["Sr", "6c", 0, 0, 0.254], ["Y", "3a", 0, 0, 0], ["Sb", "3b", 0, 0, 0.5], ["O", "18f", 0.0233, 0.4427, 0.2471]], "relaxed_in": "r²SCAN", "starting_structure": "a calculated one from the Alexandria database", "slab": {"atoms": 60, "thickness_A": 17.4, "surface_cell": {"a": 5.87, "b": 8.26, "gamma": 90.0}}}, "ground_state": {"method": "r²SCAN", "program": "dft", "energy_above_hull_meV_per_atom": 7, "magnetic_order": "none"}, "notes_on_the_results": {"notes": ["The remaining notes are on the crystal's structure and ground state.", "The crystal lies 7 meV per atom above another structure of this formula, one from the Materials Project in space group P2_1/c."]}, "run_times": {"this_property": ["The learned potential PET-OMat, first guess at the structure, which DFT may not use (10 atoms): 9 s on 4 vCPUs (AMD EPYC).", "The learned potential PET-OMat, screening and relaxations of candidate slabs, 3 runs (at most 128 atoms): from 57 s (1 face) to 9.0 min (13 faces) on 16 vCPUs (Intel Xeon), summing to 11 min.", "r²SCAN single point, 9 runs (cell with vacuum): from 6 s (40 atoms, 6 k-points) to 80 s (50 atoms, 16 k-points) on 16 vCPUs, summing to 4.6 min.", "r²SCAN single point, 4 runs: from 16 s (10 atoms, 96 k-points) to 56 s (30 atoms, 9 k-points, cell with vacuum) on 4 vCPUs (Intel Xeon), summing to 1.8 min.", "r²SCAN relaxation in a fixed cell, 6 runs (cell with vacuum): from 27 s (40 atoms, 6 k-points, 5 steps) to 51 s (60 atoms, 6 k-points, 7 steps) on 16 vCPUs (Intel Xeon), summing to 3.9 min.", "r²SCAN single point with band energies, 3 runs (cell with vacuum): from 82 s (60 atoms, 12 k-points, bands at 29 k-points) to 1.9 min (50 atoms, 16 k-points, bands at 38 k-points) on 16 vCPUs (Intel Xeon), summing to 5.0 min.", "r²SCAN single point with band energies, 2 runs (10 atoms, bands at 1 k-point): 8 s (50 k-points) and 8 s (4×4×4 k-mesh) on 4 vCPUs (Intel Xeon).", "HSE06 single point with band energies (10 atoms, 50 k-points, bands at 4 k-points): 15 s on 16 vCPUs (AMD EPYC).", "HSE06 single point, 3 runs (cell with vacuum): from 59 s to 96 s (both of those: 40 atoms, 6 k-points) on 16 vCPUs (Intel Xeon), summing to 3.6 min.", "Together these used 7.8 vCPU-hours.", "These runs were for 3 cuts of its faces together."]}}